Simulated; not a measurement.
{"formula": "CaZrTiIr2", "space_group": "I-4m2", "property": "plasma frequency and Fermi velocity", "method": {"name": "r²SCAN", "program": "The DFT code and BoltzTraP2 26.3.1", "known_error": "In our tests on 28 metals, its plasma frequencies missed the measured ones by 13% in the median and were mostly too high, most of all in the magnets Fe and FeSn, at 1.7 and 2.6 times the measured."}, "notes": ["BoltzTraP2 interpolated the bands from 444 irreducible k-points. The sums over the Fermi surface are at 300 K, without spin–orbit coupling. The plasma frequency is Drude's, unscreened. All electrons are taken to have one mean free path λ, which isn't calculated. Correlations that make electrons heavier are left out."], "values": {"plasma_frequency_eV": 3.52, "rms_fermi_velocity_1e5_m_per_s": 3.64, "resistivity_times_mean_free_path_1e-16_ohm_m2": 16.1, "lowest_plasma_frequency_eV": 3.12, "highest_plasma_frequency_eV": 4.2, "resistivity_times_mean_free_path_along_best_axis_1e-16_ohm_m2": 12.1, "resistivity_times_mean_free_path_along_worst_axis_1e-16_ohm_m2": 19.2}, "structure": {"cell": {"a": 4.369, "c": 10.969}, "sites": [["Ca", "2a", 0, 0, 0], ["Zr", "2c", 0, 0.5, 0.25], ["Ti", "2d", 0, 0.5, 0.75], ["Ir", "4e", 0, 0, 0.3827]], "relaxed_in": "r²SCAN", "starting_structure": "a calculated one from the Open Quantum Materials Database"}, "ground_state": {"method": "r²SCAN", "program": "dft", "energy_above_hull_meV_per_atom": 44, "magnetic_order": "none"}, "notes_on_the_results": {"notes": ["The plasma frequency is 3.12 eV in the ab plane and 4.20 along c, with a root mean square of 3.52. On their own k-mesh, these sums have 0.75 states per eV and atom at the Fermi level.", "The resistivity times λ is 19.2 × 10⁻¹⁶ Ω m² in the ab plane and 12.1 along c, with a harmonic mean of 16.1."]}, "run_times": {"this_property": ["r²SCAN single point with band energies, 4 runs (5 atoms, 512 k-points): from 15 s (bands at 89 k-points) to 45 s (bands at 320 k-points) on 4 vCPUs, summing to 1.8 min.", "r²SCAN single point with band energies (5 atoms, 512 k-points, bands at 444 k-points): 11 s on 16 vCPUs (AMD EPYC).", "BoltzTraP2, band interpolation and Boltzmann transport, 3 runs (5 atoms, 4 bands): from 4 s (89 irreducible k-points) to 5 s (444 irreducible k-points) on 4 vCPUs (AMD EPYC), summing to 13 s.", "Together these used 11 vCPU-minutes."]}}